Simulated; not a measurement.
{"formula": "BaSO4", "space_group": "Pnma", "property": "the electronic and static permittivities, Born charges and optical vibrations at Γ", "method": {"name": "the dielectric response, starting from the crystal as relaxed in revPBE+D3", "program": "our DFT code", "run_in": "revPBE+D3", "as_run": ["Our DFT code calculated the response to a field and the vibrations at Γ by perturbation theory in revPBE+D3, for the relaxed crystal."], "by_quantity": ["birefringence: revPBE+D3, of the electrons alone, at long wavelengths; in size", "refractive index: revPBE+D3, of the electrons alone, at long wavelengths"], "in_general": "Perturbation theory gives the electronic permittivity and, except in most magnets, the Born charges. Where it can't take the ground state's functional, another stands in. Harmonic vibrations give the ions' part. Against measurements, r²SCAN's electronic permittivity was typically 5% off (HSE06's 2%), at worst 31% high or 66% low, and the top frequency 3%. Across 120 crystals, r²SCAN's static permittivity was typically 4% off below 20, and 21% above. Our DFT code gives the electrons' response and force constants. A repeat uses VASP. Our own scripts take slopes where runs give only forces or Berry phases, impose symmetry and sum rules, find the modes, and apply Gonze and Lee's formulas."}, "notes": ["Our DFT code calculated the response to a field and the vibrations at Γ by perturbation theory in revPBE+D3, for the relaxed crystal."], "structure": {"cell": {"a": 8.921, "b": 5.52, "c": 7.212}, "sites": [["Ba", "4c", 0.1844, 0.25, 0.158], ["S", "4c", 0.0631, 0.25, 0.6887], ["O", "4c", 0.1867, 0.25, 0.5487], ["O", "4c", 0.4123, 0.25, 0.8974], ["O", "8d", 0.08, 0.0292, 0.8107]], "relaxed_in": "revPBE+D3", "starting_structure": "a measured one from the Crystallography Open Database"}, "values": {"electronic_permittivity": 2.83, "static_permittivity": 13.2, "refractive_index": 1.681, "birefringence": 0.014, "lowest_optical_vibration_at_Γ_in_cm⁻¹": 42, "highest_vibration_at_Γ_without_the_longitudinal_shift_in_cm⁻¹": 1180, "highest_vibration_at_Γ_with_the_longitudinal_shift_in_cm⁻¹": 1193}, "notes_on_the_results": {"notes": ["Electronic permittivity ε∞, with the ions held: 2.86 along a, 2.81 along b and 2.81 along c, with a mean of 2.83. Well below the gap and above the vibrations, the mean gives a refractive index of 1.681, and the birefringence is 0.014.", "Born charges in e, as means over directions: Ba +2.83, S +3.41, O1 −1.53 (principal values −2.31, −1.20 and −1.08), O2 −1.48 (principal values −2.47, −1.02 and −0.95), O3 −1.61 (principal values −2.33, −1.29 and −1.22).", "Static permittivity, with the ions free and the cell held: 9.38 along a, 20.8 along b and 9.56 along c, with a mean of 13.2. Of the 10.4 that the ions add to the mean, 5.16 comes from the vibration at 55 cm⁻¹ (kinetic energy 65% O, 25% Ba and 10% S) and 1.01 from that at 104 cm⁻¹ (56% Ba and 36% O). The polar vibrations' mean frequency, weighted by what each adds and taken over inverse squares, is 71 cm⁻¹.", "Optical vibrations at Γ, without the longitudinal shift, run from 42 to 1180 cm⁻¹, and number 69. The lowest one's kinetic energy is 79% Ba and 20% O, and the highest one's 55% O and 45% S. With the field that a long polar wave brings, the highest frequency in any direction is 1193 cm⁻¹."]}, "run_times": {"this_calculation": ["Our DFT code, revPBE+D3 DFPT Γ-point phonons, permittivity and Born charges with their ground state (24 atoms, 36 k-points): 5.3 min on 16 vCPUs (Intel Xeon)."]}}